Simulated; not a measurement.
{"formula": "Zn2Mo3O8", "space_group": "P6_3mc", "property": "Raman spectrum", "method": {"name": "harmonic modes at Γ, from force constants and Born charges by perturbation theory in r²SCAN+U, and Raman tensors by perturbation theory in r²SCAN, with Placzek's formula for a powder's areas at 532 nm and 300 K, off resonance", "program": "The DFT code, with our own scripts for the modes, their symmetries and their areas", "known_error": "In our tests on 40 insulators, half of 110 measured Raman lines were met within 1.4%, and nine in ten within 7%; the line of largest area was the one that is measured strongest in 8 of 10 crystals (whose spectra we took from memory), and no efficiency was set against a measured one."}, "notes": ["Strongest means of largest area. Widths aren't calculated, and a narrow line may stand taller.", "Only a few kinds of bond are examined in naming a mode's motion, so it may also stretch others.", "Polar modes are given at their transverse frequencies, with only the Raman area that is scattered within about 15 cm⁻¹ of those. Their longitudinal and oblique waves scatter at other frequencies, and are left out of the lines, the total and the shares.", "The remaining notes are on the crystal's structure and ground state.", "A U works against bonds between atoms of Mo or W, and favours moments in their place. There are such bonds in this crystal, whose energy above the hull may therefore be much too high, unless the competing phases have them too.", "In our tests on oxides, the gap in r²SCAN with a U missed measured ones by 0.5 eV on average, and was about as often too wide as too narrow."], "caution": "Some of these results are doubtful; see the notes after them.", "structure": {"cell": {"a": 5.773, "c": 9.91}, "sites": [["Zn", "2b", "1/3", "2/3", 0], ["Zn", "2b", "1/3", "2/3", 0.4318], ["Mo", "6c", 0.1454, 0.8546, 0.6982], ["O", "2a", 0, 0, 0.0554], ["O", "2b", "1/3", "2/3", 0.8039], ["O", "6c", 0.1669, 0.8331, 0.3146], ["O", "6c", 0.4882, 0.5118, 0.5831]], "relaxed_in": "r²SCAN+U (U = 2.7 eV on Mo)", "starting_structure": "a measured one from the Crystallography Open Database"}, "values": {"lines_allowed_by_symmetry": 34, "strongest_line_cm-1": 462, "strongest_line_percent_of_area": 16, "strongest_line_efficiency_1e-9_per_cm_per_sr": 690, "total_efficiency_1e-9_per_cm_per_sr": 4200, "lines": [{"frequency_cm-1": 67, "symmetry": "E2", "area_percent_of_strongest": 31, "kinetic_energy_and_motion": "Mo 66%, O 22%"}, {"frequency_cm-1": 134, "symmetry": "E2", "area_percent_of_strongest": 11, "kinetic_energy_and_motion": "Zn 92%"}, {"frequency_cm-1": 157, "symmetry": "E1", "area_percent_of_strongest": 11, "kinetic_energy_and_motion": "Zn 67%, Mo 28%"}, {"frequency_cm-1": 174, "symmetry": "E1", "area_percent_of_strongest": 3, "kinetic_energy_and_motion": "Zn 77%"}, {"frequency_cm-1": 175, "symmetry": "E2", "area_percent_of_strongest": 16, "kinetic_energy_and_motion": "Zn 64%, Mo 27%"}, {"frequency_cm-1": 183, "symmetry": "A1", "area_percent_of_strongest": 25, "kinetic_energy_and_motion": "Zn 96%"}, {"frequency_cm-1": 210, "symmetry": "E2", "area_percent_of_strongest": 14, "kinetic_energy_and_motion": "Mo 64%, O 21%, Zn 15%"}, {"frequency_cm-1": 212, "symmetry": "E1", "area_percent_of_strongest": 48, "kinetic_energy_and_motion": "Mo 70%, Zn 16%"}, {"frequency_cm-1": 230, "symmetry": "A1", "area_percent_of_strongest": 21, "kinetic_energy_and_motion": "Zn 70%, O 18%"}, {"frequency_cm-1": 271, "symmetry": "E2", "area_percent_of_strongest": 24, "kinetic_energy_and_motion": "O 80%, Mo 19%"}, {"frequency_cm-1": 282, "symmetry": "E1", "area_percent_of_strongest": 18, "kinetic_energy_and_motion": "O 83%"}, {"frequency_cm-1": 298, "symmetry": "E1", "area_percent_of_strongest": 5, "kinetic_energy_and_motion": "O 91%; stretches Zn–O"}, {"frequency_cm-1": 316, "symmetry": "E2", "area_percent_of_strongest": 3, "kinetic_energy_and_motion": "O 86%; stretches Zn–O"}, {"frequency_cm-1": 343, "symmetry": "E1", "area_percent_of_strongest": "<1", "kinetic_energy_and_motion": "Mo 84%"}, {"frequency_cm-1": 351, "symmetry": "E2", "area_percent_of_strongest": 63, "kinetic_energy_and_motion": "Mo 74%, O 17%"}, {"frequency_cm-1": 373, "symmetry": "A1", "area_percent_of_strongest": 18, "kinetic_energy_and_motion": "O 74%, Mo 22%"}, {"frequency_cm-1": 437, "symmetry": "E2", "area_percent_of_strongest": 35, "kinetic_energy_and_motion": "O 86%; stretches Mo–O"}, {"frequency_cm-1": 440, "symmetry": "E1", "area_percent_of_strongest": 3, "kinetic_energy_and_motion": "O 95%; stretches Mo–O"}, {"frequency_cm-1": 446, "symmetry": "E1", "area_percent_of_strongest": 1, "kinetic_energy_and_motion": "O 89%; stretches Mo–O"}, {"frequency_cm-1": 453, "symmetry": "E2", "area_percent_of_strongest": 4, "kinetic_energy_and_motion": "O 98%; stretches Mo–O"}, {"frequency_cm-1": 457, "symmetry": "A1", "area_percent_of_strongest": 11, "kinetic_energy_and_motion": "O 66%, Mo 33%"}, {"frequency_cm-1": 462, "symmetry": "A1", "area_percent_of_strongest": 100, "kinetic_energy_and_motion": "Mo 61%, O 38%"}, {"frequency_cm-1": 468, "symmetry": "E2", "area_percent_of_strongest": 41, "kinetic_energy_and_motion": "O 98%; stretches Mo–O"}, {"frequency_cm-1": 474, "symmetry": "E1", "area_percent_of_strongest": 30, "kinetic_energy_and_motion": "O 98%; stretches Mo–O"}, {"frequency_cm-1": 514, "symmetry": "E1", "area_percent_of_strongest": 8, "kinetic_energy_and_motion": "O 91%; stretches Mo–O"}, {"frequency_cm-1": 517, "symmetry": "E2", "area_percent_of_strongest": 4, "kinetic_energy_and_motion": "O 92%; stretches Mo–O"}, {"frequency_cm-1": 547, "symmetry": "A1", "area_percent_of_strongest": 3, "kinetic_energy_and_motion": "O 94%; stretches Zn–O"}, {"frequency_cm-1": 555, "symmetry": "E2", "area_percent_of_strongest": 8, "kinetic_energy_and_motion": "O 96%; stretches Mo–O and Zn–O"}, {"frequency_cm-1": 562, "symmetry": "E1", "area_percent_of_strongest": 6, "kinetic_energy_and_motion": "O 97%; stretches Mo–O and Zn–O"}, {"frequency_cm-1": 654, "symmetry": "A1", "area_percent_of_strongest": "<1", "kinetic_energy_and_motion": "O 99%; stretches Zn–O and Mo–O"}, {"frequency_cm-1": 741, "symmetry": "E1", "area_percent_of_strongest": 5, "kinetic_energy_and_motion": "O 91%; stretches Mo–O and Zn–O"}, {"frequency_cm-1": 741, "symmetry": "A1", "area_percent_of_strongest": 11, "kinetic_energy_and_motion": "O 91%; stretches Mo–O"}, {"frequency_cm-1": 748, "symmetry": "E2", "area_percent_of_strongest": "<1", "kinetic_energy_and_motion": "O 90%; stretches Mo–O"}, {"frequency_cm-1": 809, "symmetry": "A1", "area_percent_of_strongest": 29, "kinetic_energy_and_motion": "O 92%; stretches Mo–O and Zn–O"}], "optical_modes_by_where_symmetry_allows_them": {"Raman": "13E2", "Raman and infrared": "9A1 + 12E1", "neither Raman nor infrared": "3A2 + 10B1 + 3B2"}, "mean_electronic_permittivity": 6.17}, "ground_state": {"method": "r²SCAN+U", "program": "dft", "energy_above_hull_meV_per_atom": 94, "magnetic_order": "none"}, "notes_on_the_results": {"notes": ["In the vibration at 462 cm⁻¹, with the largest move of an atom taken as 0.1 Å, the first-order changes of length include −0.03 to +0.10 Å for Zn–O (1.94 to 2.16 Å long, and changing most at 2.16) and −0.03 to +0.07 Å for Mo–O (1.95 to 2.15 Å long, and changing most at 2.15).", "For the three strongest lines, the sites with at least 15% of the kinetic energy are: Mo (61%), O3 (19%) and O4 (17%) in the A1 line at 462 cm⁻¹; Mo (74%) in the E2 line at 351 cm⁻¹; Mo (70%) in the E1 line at 212 cm⁻¹. An element's sites are numbered in the structure's order.", "With a least direct gap of only 1.93 eV in r²SCAN, the Raman strengths are rough, and in our test a gap of 1.2 eV gave ZnO the wrong strongest line. They grow fast as a gap narrows, so any error in the gap shows in them, and a laser of 2.33 eV that is near the real gap, or above it, gives other strengths, by resonance.", "A separate calculation of its harmonic spectrum, by frozen waves, found no imaginary mode at its own wavevectors."]}, "run_times": {"this_property": ["r²SCAN+U DFPT Γ-point phonons, permittivity and Born charges with their ground state (26 atoms, 75 k-points, 144-point k-mesh for the field's response in a reduced basis): 3.9 min on one H100 GPU.", "r²SCAN DFPT Raman tensors and χ⁽²⁾ with their ground state (26 atoms, 48 k-points, further k-points of its own for the field's response): 9 s on one H100 GPU.", "r²SCAN single point, 2 runs (26 atoms): 19 s (48 k-points) and 20 s (196 k-points) on 4 vCPUs.", "r²SCAN single point with band energies, 2 runs (26 atoms, 196 k-points): 66 s (bands at 50 k-points) and 74 s (bands at 24 k-points) on 4 vCPUs.", "Together these used 12 vCPU-minutes and 4.1 min of an H100."]}}